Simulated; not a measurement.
{"reaction": "B(OiPr)3 + H2S → B(OiPr)2(SH) + iPrOH", "what": "Exchange of OiPr in triisopropoxyborane with H2S, in the gas", "ligands": {"OiPr": "isopropoxo", "SH": "sulfanyl"}, "about": "Each species is calculated as one uncharged molecule in vacuum, in its lowest form found, whatever its form in a real solid, liquid or vapour. Molecules are chosen to fill series, and some have never been made.", "series": ["Exchange of OiPr in M(OiPr)3 with H2S, in the gas", "Exchange of X in BX3 with H2S, in the gas", "Exchange of OiPr in B(OiPr)3 with a co-reactant, in the gas"], "method": {"program": "The DFT code, in Gaussian basis sets, with all electrons and scalar relativity (X2C).", "structures": "Shapes, conformers and spins were searched with the learned potential OrbMol-v2. The lowest few of each spin were then relaxed in PBE0-D3(BJ), which also gave the harmonic vibrations. That used x2c-TZVPPall on C and H, and the energies' basis on other atoms.", "energies": "Single points on those structures, each with a search for lower electronic states, in x2c-TZVPPall (quadruple zeta from K on) with added diffuse functions, and with no counterpoise correction. Open shells are unrestricted, and so is a singlet where that lowers it. Each species has the spin that is lowest in ωB97M-V, which is the main method. ωB97M(2) is a double hybrid.", "CCSD(T)": "On restricted Hartree–Fock orbitals, in x2c-TZVPPall, plus MP2's change on going to x2c-QZVPPall with added diffuse functions. Hf to Hg instead have cc-pwCVTZ-PP and cc-pwCVQZ-PP, with core potentials. The valence is correlated, with any shells just under it, and the rest is frozen. It isn't extrapolated to a complete basis.", "thermal_terms": "An ideal gas at 1 bar, of rigid rotors with PBE0-D3(BJ)'s unscaled harmonic vibrations. The entropy of modes under about 100 cm⁻¹ is damped by Grimme's formula. Only one conformer counts, so entropies and free energies of floppy molecules are rough. All the methods share these terms, and the spin–orbit shift.", "charges_and_bond_orders": "Intrinsic charges and spin populations come from the DFT code's own form of intrinsic atomic orbitals, and bond orders are Wiberg–Mayer indices in similar orbitals.", "spin_orbit_coupling": "Only degenerate radicals' first-order lowering is counted, from their PBE0 orbitals, or for a free atom from the DFT code's built-in PBE atom."}, "check_against_measurements": "This reaction counts as unchecked, as the check had too few cases like it. On 30 measured exchange enthalpies (nearly all the mean, per ligand, of replacing all of a centre's halides, methyls or hydrides with HF or water), ωB97M-V is off by a mean of 5 kJ/mol (11%), and passes the marks that were set beforehand.", "check_of_the_search": "Of 139 random reactions that were searched again, with 2.5 times the effort and other random starts, 0 of 263 species and 2 of 32 saddles came out over 4 kJ/mol lower. The largest fall in a barrier was 41 kJ/mol (13%). The reaction enthalpies moved by a mean of 0.1 kJ/mol (0.04%). That leaves out 1 whose repeat hadn't ended.", "products_less_reactants": {"enthalpy_at_298_K_kJ_per_mol": {"ωB97M-V": 72.0, "PBE0-D3(BJ)": 61.5, "r²SCAN-D4": 67.0, "ωB97M(2)": 69.4, "CCSD(T)": 71.6}, "agreement": "The 5 values agree on its sign. They span 11 kJ/mol, or 15% of ωB97M-V's.", "its_parts_kJ_per_mol": {"ωB97M-V electronic energy": 66.1, "spin–orbit shift": 0.0, "PBE0-D3(BJ) zero-point energy": 8.7, "heating to 298 K": -2.7}, "PBE0-D3(BJ)_entropy_at_298_K_J_per_mol_K": 41, "ωB97M-V_Gibbs_energy_at_1_bar_kJ_per_mol": {"298 K": 60, "500 K": 50, "700 K": 39}, "D3(BJ)_dispersion's_part_of_PBE0's_value_kJ_per_mol": 2.5}, "barrier": {"path": "One step, in the reactant's spin, in which one molecule of the co-reactant binds to the centre, and passes a hydrogen to the leaving ligand's donor atom. No other mechanism was searched, and one may be faster. Any complex of the two reactants isn't calculated here. Where a Lewis acid meets a base such as NH3 or H2O, the barrier from their complex can be higher by 100 kJ/mol or more.", "search": "It's the lowest found in 48 tries with the learned potential OrbMol-v2, refined in PBE0-D3(BJ). Only the potential's own saddle, which lies close by, was followed downhill to both sides.", "check_against_measurements": "This kind of step is unchecked, as the check had no such case. A check on 9 measured activation energies (of β-hydride elimination from alkyls of B, Al and Ga, and of the decay of SiH4, Si2H6 and GeH4) missed its marks, as only 5 gave a saddle in PBE0. With ωB97M-V added for such saddles, 9 of the same cases give one, and ωB97M-V is off by a mean of 10 kJ/mol (6.3%), and most on Si2H6, whose saddle lies under its products. Its changes between like molecules are 83% off, and too few are clear for a verdict.", "from_the_separate_reactants_to_the_saddle_without_tunnelling": {"enthalpy_at_298_K_kJ_per_mol": {"ωB97M-V": 114.3, "PBE0-D3(BJ)": 100.7, "r²SCAN-D4": 99.0, "ωB97M(2)": 117.6, "CCSD(T)": 118.3}, "agreement": "The 5 values agree on its sign. They span 19 kJ/mol, or 17% of ωB97M-V's.", "its_parts_kJ_per_mol": {"ωB97M-V electronic energy": 116.0, "spin–orbit shift": 0.0, "PBE0-D3(BJ) zero-point energy": 1.8, "heating to 298 K": -3.5}, "PBE0-D3(BJ)_entropy_at_298_K_J_per_mol_K": -153, "ωB97M-V_Gibbs_energy_at_1_bar_kJ_per_mol": {"298 K": 160, "500 K": 192, "700 K": 223}, "D3(BJ)_dispersion's_part_of_PBE0's_value_kJ_per_mol": -18.4}, "saddle_in_PBE0-D3(BJ)": {"imaginary_wavenumber_cm⁻¹": 632, "breaking": [{"bond": "S–H", "length_Å": 1.761, "order": 0.37}, {"bond": "B–O", "length_Å": 1.52, "order": 0.7}], "forming": [{"bond": "O–H", "length_Å": 1.111, "order": 0.48}, {"bond": "B–S", "length_Å": 2.418, "order": 0.4}], "moving_hydrogen's_intrinsic_charge_e": 0.32, "centre's_intrinsic_charge_e": 0.59, "atoms_Å": "B 0.000 0.000 0.000; C -1.211 2.953 -0.514; C -1.109 1.680 -1.326; C -2.231 1.532 -2.327; O -1.161 0.551 -0.453; H -2.157 2.977 0.034; H -1.172 3.827 -1.167; H -0.389 3.017 0.199; H -0.148 1.663 -1.851; H -2.228 2.367 -3.030; H -2.122 0.605 -2.891; H -3.196 1.516 -1.815; C 2.588 0.557 2.090; C 2.350 0.203 0.638; C 3.426 0.731 -0.283; O 1.107 0.759 0.223; H 1.792 0.155 2.719; H 3.540 0.149 2.434; H 2.612 1.642 2.214; H 2.306 -0.888 0.538; H 4.401 0.322 -0.011; H 3.208 0.454 -1.315; H 3.476 1.820 -0.217; C -1.582 -2.807 2.036; C -1.548 -1.383 1.540; C -1.733 -0.358 2.631; O -0.240 -1.171 0.938; H -0.818 -2.967 2.799; H -2.557 -3.020 2.475; H -1.415 -3.512 1.221; H -2.290 -1.230 0.754; H -0.974 -0.482 3.405; H -1.669 0.653 2.229; H -2.716 -0.483 3.088; S 0.640 -1.752 -1.539; H 0.029 -1.860 0.109; H -0.595 -1.769 -2.062"}}, "rates": {"method": "Transition-state theory for this one path, with no tunnelling or recrossing, for a free precursor molecule in 100 Pa of the co-reactant. It's capped where the step or its reverse would outrun the collisions of hard spheres 5 Å across. Where the two bind by over about 90 kJ/mol, most of the precursor can be held as their complex, and reacts more slowly than this. It's the forward rate alone, in the high-pressure limit, so a small molecule at a reactor's pressure can be far slower, and a surface far faster. The rates aren't checked against measurements, and an error of 10 kJ/mol changes one 8-fold at 300 °C. The methods share their entropies, whose error can be tenfold too, and isn't in the spread.", "200 °C": {"log10_of_the_rate_per_s": {"ωB97M-V": -10.7, "PBE0-D3(BJ)": -9.2, "r²SCAN-D4": -9.0, "ωB97M(2)": -11.1, "CCSD(T)": -11.2}, "spread_across_methods_in_powers_of_ten": 2.1, "in_ωB97M-V": {"set_by": "the saddle", "ΔH_kJ_per_mol": 115, "log10_of_the_prefactor_of_exp(−ΔH/RT)_per_s": 2.0}}, "300 °C": {"log10_of_the_rate_per_s": {"ωB97M-V": -8.4, "PBE0-D3(BJ)": -7.2, "r²SCAN-D4": -7.1, "ωB97M(2)": -8.8, "CCSD(T)": -8.8}, "spread_across_methods_in_powers_of_ten": 1.8, "in_ωB97M-V": {"set_by": "the saddle", "ΔH_kJ_per_mol": 116, "log10_of_the_prefactor_of_exp(−ΔH/RT)_per_s": 2.1}}, "400 °C": {"log10_of_the_rate_per_s": {"ωB97M-V": -6.8, "PBE0-D3(BJ)": -5.8, "r²SCAN-D4": -5.7, "ωB97M(2)": -7.1, "CCSD(T)": -7.2}, "spread_across_methods_in_powers_of_ten": 1.5, "in_ωB97M-V": {"set_by": "the saddle", "ΔH_kJ_per_mol": 117, "log10_of_the_prefactor_of_exp(−ΔH/RT)_per_s": 2.2}}}, "species": [{"species": "B(OiPr)3", "name": "triisopropoxyborane", "formula": "C9H21BO3", "spin": "singlet", "starts_relaxed": {"by the learned potential": 48, "by DFT, until clearly higher": 2}, "in_PBE0-D3(BJ)": {"bonds_to_the_centre": [{"ligand": "OiPr", "count": 3, "distances_Å": {"B–O": 1.364}, "bond_order": 1.07, "relaxed_force_constant_N_per_m": 602, "ligand's_intrinsic_charge_e": -0.22}], "angles_degrees": {"O–B–O": [120]}, "centre's_charge_e": {"intrinsic": 0.66, "Bader": 2.38}, "dipole_moment_D": 0.06, "highest_filled_level_eV": -7.9, "orbital_gap_eV": 7.71, "zero_point_energy_kJ_per_mol": 793.7, "entropy_at_298_K_J_per_mol_K": 528, "strongest_harmonic_infrared_bands_[cm⁻¹,km/mol]": [[1161, 260], [1368, 554], [1408, 219], [1442, 819], [3134, 272]], "atoms_Å": "B 0.000 0.000 0.000; C -1.030 2.892 -0.796; C -1.024 1.575 -1.545; C -2.191 1.446 -2.498; O -1.111 0.496 -0.617; H -1.949 2.991 -0.215; H -0.971 3.730 -1.494; H -0.178 2.950 -0.119; H -0.085 1.484 -2.099; H -2.163 2.240 -3.246; H -2.164 0.485 -3.012; H -3.135 1.517 -1.953; C 2.590 0.746 1.672; C 2.407 0.031 0.349; C 3.565 0.257 -0.596; O 1.230 0.510 -0.296; H 1.737 0.562 2.327; H 3.491 0.394 2.177; H 2.683 1.822 1.509; H 2.290 -1.041 0.537; H 4.494 -0.112 -0.158; H 3.398 -0.262 -1.541; H 3.680 1.323 -0.805; C -1.173 -2.987 1.681; C -1.390 -1.555 1.251; C -2.018 -0.711 2.341; O -0.117 -1.017 0.901; H -0.516 -3.025 2.553; H -2.123 -3.457 1.943; H -0.711 -3.565 0.879; H -2.034 -1.531 0.367; H -1.377 -0.701 3.226; H -2.158 0.314 1.998; H -2.992 -1.113 2.626"}}, {"species": "H2S", "name": "hydrogen sulfide", "formula": "H2S", "smiles": "S", "spin": "singlet"}, {"species": "B(OiPr)2(SH)", "name": "diisopropoxy(sulfanyl)borane", "formula": "C6H15BO2S", "spin": "singlet", "starts_relaxed": {"by the learned potential": 40, "by DFT, until clearly higher": 2}, "in_PBE0-D3(BJ)": {"bonds_to_the_centre": [{"ligand": "OiPr", "count": 2, "distances_Å": {"B–O": 1.356}, "bond_order": 1.12, "relaxed_force_constant_N_per_m": 613, "ligand's_intrinsic_charge_e": -0.19}, {"ligand": "SH", "count": 1, "distances_Å": {"B–S": 1.836}, "bond_order": 1.14, "relaxed_force_constant_N_per_m": 290, "ligand's_intrinsic_charge_e": -0.05}], "angles_degrees": {"O–B–O": [121], "O–B–S": [118, 121]}, "centre's_charge_e": {"intrinsic": 0.43, "Bader": 2.19}, "dipole_moment_D": 1.66, "highest_filled_level_eV": -7.26, "orbital_gap_eV": 7.02, "zero_point_energy_kJ_per_mol": 558.3, "entropy_at_298_K_J_per_mol_K": 471, "strongest_harmonic_infrared_bands_[cm⁻¹,km/mol]": [[1271, 470], [1367, 237], [1411, 105], [1449, 379], [3137, 158]], "atoms_Å": "B 0.000 0.000 0.000; C 2.510 0.169 -2.055; C 1.167 -0.528 -2.092; C 1.202 -1.826 -2.866; O 0.755 -0.831 -0.761; H 3.257 -0.480 -1.594; H 2.841 0.414 -3.066; H 2.450 1.094 -1.481; H 0.424 0.138 -2.547; H 0.222 -2.303 -2.864; H 1.922 -2.513 -2.416; H 1.498 -1.644 -3.900; C 1.519 -1.345 2.434; C 0.135 -1.555 1.860; C -0.876 -1.958 2.908; O -0.329 -0.335 1.271; H 1.883 -2.264 2.898; H 2.221 -1.055 1.652; H 1.498 -0.560 3.194; H 0.182 -2.320 1.079; H -1.863 -2.086 2.462; H -0.583 -2.898 3.377; H -0.945 -1.191 3.682; S -0.616 1.599 -0.659; H -1.263 1.920 0.470"}}, {"species": "iPrOH", "name": "isopropanol", "formula": "C3H8O", "smiles": "CC(C)O", "spin": "singlet"}], "run_times": ["search over shapes, conformers and spins, with the learned potential OrbMol-v2, 4 runs (3 to 34 atoms): 17 to 171 s each on 4 vCPUs (AMD EPYC).", "PBE0-D3(BJ) relaxations and vibrations, in the DFT code (34 atoms): 177 s on 16 vCPUs (AMD EPYC).", "single points in four functionals, with PBE0's charges and bond orders, in the DFT code, 2 runs (34 to 37 atoms): 129 to 217 s each on 16 vCPUs (AMD EPYC).", "PBE0-D3(BJ) relaxations and vibrations, in the DFT code, 2 runs (3 to 12 atoms): 8 to 21 s each on 4 vCPUs (AMD EPYC).", "single points in four functionals, with PBE0's charges and bond orders, in the DFT code, 2 runs (3 to 12 atoms): 10 to 40 s each on 4 vCPUs (AMD EPYC).", "PBE0-D3(BJ) relaxations and vibrations, in the DFT code (25 atoms): 220 s on 8 vCPUs (AMD EPYC).", "single points in four functionals, with PBE0's charges and bond orders, in the DFT code (25 atoms): 207 s on 8 vCPUs (AMD EPYC).", "CCSD(T) in a triple-zeta basis, and MP2 in a quadruple-zeta one, in the DFT code, 3 runs (25 to 37 atoms): 26 to 71 s each on one H200.", "CCSD(T) in a triple-zeta basis, and MP2 in a quadruple-zeta one, in the DFT code (3 atoms): 7 s on 4 vCPUs (AMD EPYC).", "CCSD(T) in a triple-zeta basis, and MP2 in a quadruple-zeta one, in the DFT code (12 atoms): 17 s on 8 vCPUs (AMD EPYC).", "search for the saddle point, with the learned potential OrbMol-v2 (37 atoms): 1,231 s on 4 vCPUs (AMD EPYC).", "PBE0-D3(BJ) saddle search and vibrations, in the DFT code (37 atoms): 297 s on 16 vCPUs (AMD EPYC)."]}